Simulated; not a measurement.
{"material": "amorphous SiO₂/largely crystalline HfO₂ with an oxide layer of 75% Al and 25% B", "family": "dipole layers between amorphous silica and largely crystalline hafnia", "design": {"dopant": "Al", "codopant": "B", "share": 25}, "added_cations_1e14_per_cm2": {"Al": 5.44, "B": 1.81}, "method": "Learned potentials made this structure. NEP89 quenched the two films, and PET-MAD relaxed them, and then, with every mass set to 25 u, melted the middle of the stack at 5000 K, held it at 3200 K for 4.5 ps, cooled it to 1400 K in 9 ps and then to 100 K, and relaxed it. r²SCAN at 500 eV (PAW, Γ point, dipole correction) then relaxed it for up to 12 steps, towards 0.12 eV/Å. Atoms tagged 0 stayed where the potentials put them, and those tagged 2 moved as one body. The undoped stacks' and crystalline oxides' values were calculated beforehand in the DFT code, with the same PAW files. A threshold shift is the vacuum step of a blank, which is the same stack with a layer of HfO₂, less this stack's.", "check_against_measurements": "This method missed its check: for six elements, differences between mean shifts were 0.32 V off, where 0.25 was allowed and predicting no change gives 0.44. That supports a large change's direction, and not its size. The other quantities are unchecked. Measured with Al alone, in other stacks: +40 mV for each 10¹⁴/cm² (Suarez-Segovia et al., IEEE Electron Device Letters), and +0.12 V for 0.56 nm of its oxide (Zheng et al., IEEE Transactions on Electron Devices, 2022). No measured shift was compared for B.", "limits": "There is no silicon channel, gate metal or fixed charge, and the layer was put at the interface by hand. The potentials have no explicit long-range electrostatics. PET-MAD's energies favour large dipoles more than r²SCAN's do, so it probably exaggerates differences between layers. The slab's free faces can set its gap. The melt's height is fixed by an assumed volume for each oxide, which the added thickness mostly repeats.", "note": "This is one small glass. Its step scatters from glass to glass by 0.6 to 1.2 V, depending on the layer, so only the mean of many is a prediction. A state's shares are as the DFT code divides it among the atoms, and another division would give other shares.", "zero_of_the_shifts": "The blank only adds HfO₂ to HfO₂, which should shift nothing, yet its vacuum step lies 0.26 ± 0.05 V from that of the stack with no layer, for an unknown cause. So the zero of these shifts is unsure by about that much, and those from the blank were mostly more negative than the measured ones.", "threshold_shift_of_all_cells_V": {"mean": 0.13, "standard_error": 0.077, "cells": 128, "mean_from_the_stack_with_no_layer": 0.394}, "r2SCAN": {"vacuum_step_hafnia_less_silica_eV": -1.504, "slab_gap_eV": 4.088, "highest_filled_state_shares": {"O": 0.95, "Si": 0.0, "Hf": 0.02, "B": 0.0, "Al": 0.02}, "lowest_empty_state_shares": {"O": 0.38, "Si": 0.0, "Hf": 0.61, "B": 0.0, "Al": 0.01}, "threshold_shift_V": -0.046, "largest_force_left_eV_per_angstrom": 0.081, "dopants": {"Al": {"effective_coordination_number": 3.99, "oxygen_bond_angstrom": 1.778, "share_of_its_oxygens_on_Si": 0.3, "share_of_its_oxygens_on_Hf": 0.7}, "B": {"effective_coordination_number": 2.96, "oxygen_bond_angstrom": 1.365, "share_of_its_oxygens_on_Si": 0.5, "share_of_its_oxygens_on_Hf": 0.33}}, "Si_O_Si_bridges": 42, "oxygens_on_one_Si": 12, "O_O_bonds": 0}, "structure_from_the_learned_potentials": {"cell_angstrom": [10.5, 10.5, 29.0], "elements": "O O Si O O O O O O O Si O O O Si Si O O Si Si O O Si Si O O Si O Si Si O Si Si Si Si Si O Si Si O Si O Si O O O O O Si O O O O O O Si O O O O O O O Si O O Si O O O O O Hf O O Hf O O O O O Hf Hf Hf O Hf O O O O Hf O O O Hf O O Hf Hf O O O O O O O Hf O O O Hf Hf Hf O O O O O O O O Hf O O O Hf Hf Hf O Hf O Hf O O Hf O O O O Hf Hf Hf O O B O O O Al O O O Al Al Al Al O O O Al B O O O", "tags": "01011101001011010000100101111100011100000000010100001111011111011111100021121221221111222221221111221121121221112112212122112112122221121122122111111111111111111111", "positions_angstrom": [[8.918, 8.432, 8.625], [3.192, 0.503, 12.391], [9.775, 1.052, 7.391], [7.743, 10.022, 10.344], [9.622, 8.484, 11.245], [5.552, 0.527, 11.288], [4.837, 8.443, 8.223], [9.55, 5.418, 14.264], [6.283, 1.078, 8.839], [0.777, 1.049, 6.804], [4.412, 8.465, 14.063], [5.702, 6.305, 5.794], [0.657, 0.01, 11.094], [5.009, 6.631, 10.244], [7.134, 6.383, 6.667], [10.396, 9.557, 12.161], [3.78, 4.45, 5.54], [2.109, 9.531, 5.679], [1.842, 8.138, 6.52], [5.511, 2.351, 8.193], [9.467, 10.352, 13.245], [2.535, 3.349, 7.493], [4.111, 5.93, 6.19], [8.01, 3.772, 10.686], [6.579, 3.515, 7.97], [0.993, 8.696, 13.01], [0.591, 1.287, 10.139], [3.004, 3.174, 12.056], [1.528, 8.696, 14.524], [8.418, 8.558, 10.17], [4.159, 5.885, 7.814], [8.142, 3.76, 7.692], [2.794, 3.078, 9.062], [3.951, 3.09, 13.346], [1.585, 3.68, 11.444], [9.916, 4.224, 13.27], [8.94, 2.442, 7.092], [2.239, 0.499, 6.377], [9.228, 8.556, 7.034], [8.087, 7.658, 6.265], [5.133, 6.892, 8.657], [8.111, 5.044, 6.667], [3.501, 2.99, 6.229], [4.367, 2.756, 9.262], [4.866, 2.257, 6.719], [0.422, 2.569, 11.157], [2.849, 6.98, 5.871], [6.733, 4.751, 10.752], [3.508, 9.333, 8.552], [3.264, 0.193, 7.658], [6.653, 6.576, 8.209], [2.259, 8.384, 8.089], [7.445, 7.372, 10.657], [0.918, 4.634, 12.588], [0.012, 9.903, 18.216], [4.24, 10.13, 11.545], [0.204, 7.961, 6.577], [2.113, 4.234, 9.999], [7.597, 2.193, 10.797], [3.067, 9.212, 14.643], [4.614, 8.878, 12.505], [0.641, 9.507, 15.62], [8.663, 4.085, 9.203], [6.826, 0.834, 10.35], [3.573, 9.674, 10.133], [8.905, 4.125, 11.999], [6.35, 6.281, 11.138], [1.993, 1.693, 9.44], [9.983, 2.837, 14.155], [9.102, 10.183, 6.782], [2.8, 1.732, 5.446], [9.939, 0.973, 9.011], [10.286, 8.11, 23.127], [4.896, 0.201, 19.915], [5.804, 3.132, 17.159], [6.786, 2.862, 23.129], [5.316, 8.057, 19.871], [1.539, 4.155, 23.501], [3.286, 1.387, 21.74], [3.426, 6.569, 18.517], [10.284, 9.361, 21.543], [3.286, 2.861, 23.127], [1.145, 3.337, 16.788], [10.171, 8.435, 19.524], [2.852, 9.455, 17.769], [7.041, 1.591, 16.736], [8.536, 1.716, 23.554], [3.286, 6.638, 21.742], [6.787, 6.637, 21.741], [8.534, 9.405, 23.501], [8.536, 5.524, 22.029], [1.495, 8.023, 20.025], [10.287, 6.639, 21.738], [1.535, 1.714, 23.552], [9.646, 1.257, 18.58], [8.406, 7.327, 15.853], [6.525, 4.169, 14.686], [10.144, 4.95, 19.105], [3.286, 8.111, 23.129], [5.036, 1.715, 23.553], [1.446, 5.239, 19.938], [3.89, 6.888, 14.098], [10.285, 1.388, 21.741], [1.884, 0.747, 19.838], [5.768, 6.175, 15.777], [5.037, 6.965, 23.553], [6.375, 3.558, 19.309], [6.785, 9.36, 21.545], [10.285, 4.112, 21.547], [2.724, 3.742, 17.782], [6.626, 9.585, 19.311], [10.164, 0.948, 14.743], [6.787, 8.11, 23.128], [0.147, 2.961, 18.728], [4.502, 2.823, 19.533], [5.032, 4.155, 23.502], [8.532, 4.157, 23.503], [5.724, 8.665, 14.944], [6.786, 1.388, 21.742], [7.844, 2.36, 18.621], [8.538, 6.964, 23.554], [5.036, 0.274, 22.028], [8.17, 8.05, 19.774], [6.38, 0.054, 17.588], [3.286, 4.111, 21.544], [3.289, 4.795, 19.311], [3.294, 8.371, 19.35], [1.535, 0.275, 22.026], [5.272, 5.285, 19.929], [5.036, 5.525, 22.029], [5.035, 9.405, 23.502], [8.534, 0.276, 22.028], [6.786, 4.11, 21.546], [1.56, 4.658, 15.408], [6.768, 6.688, 19.301], [1.534, 9.405, 23.5], [1.377, 0.812, 13.828], [8.37, 5.306, 19.95], [3.286, 9.359, 21.544], [10.286, 2.861, 23.129], [10.042, 6.333, 15.946], [1.535, 5.525, 22.029], [1.535, 6.964, 23.554], [9.032, 1.176, 16.594], [6.382, 2.89, 14.139], [5.521, 2.83, 13.058], [6.918, 1.82, 14.742], [6.112, 6.31, 12.71], [3.515, 1.353, 19.82], [3.368, 1.929, 14.308], [3.893, 4.552, 14.086], [6.934, 5.123, 17.976], [1.422, 10.165, 17.136], [2.537, 5.768, 14.542], [6.696, 7.709, 16.056], [5.368, 5.668, 14.097], [6.595, 8.004, 17.778], [9.987, 4.61, 17.047], [1.094, 1.345, 16.587], [6.306, 4.653, 16.422], [2.655, 1.008, 13.534], [1.375, 7.121, 15.01], [8.501, 0.135, 19.85], [10.224, 6.826, 18.211]]}, "structure_after_r2SCAN": {"cell_angstrom": [10.5, 10.5, 29.0], "elements": "O O Si O O O O O O O Si O O O Si Si O O Si Si O O Si Si O O Si O Si Si O Si Si Si Si Si O Si Si O Si O Si O O O O O Si O O O O O O Si O O O O O O O Si O O Si O O O O O Hf O O Hf O O O O O Hf Hf Hf O Hf O O O O Hf O O O Hf O O Hf Hf O O O O O O O Hf O O O Hf Hf Hf O O O O O O O O Hf O O O Hf Hf Hf O Hf O Hf O O Hf O O O O Hf Hf Hf O O B O O O Al O O O Al Al Al Al O O O Al B O O O", "tags": "01011101001011010000100101111100011100000000010100001111011111011111100021121221221111222221221111221121121221112112212122112112122221121122122111111111111111111111", "positions_angstrom": [[8.918, 8.432, 8.625], [3.163, 0.577, 12.353], [9.775, 1.052, 7.391], [7.743, 10.032, 10.344], [9.633, 8.483, 11.202], [5.54, 0.542, 11.278], [4.837, 8.443, 8.223], [9.495, 5.542, 14.174], [6.283, 1.078, 8.839], [0.777, 1.049, 6.804], [4.347, 8.553, 14.006], [5.702, 6.305, 5.794], [0.671, 0.028, 11.072], [4.99, 6.642, 10.237], [7.134, 6.383, 6.667], [10.385, 9.572, 12.108], [3.78, 4.45, 5.54], [2.109, 9.531, 5.679], [1.842, 8.138, 6.52], [5.511, 2.351, 8.193], [9.429, 10.379, 13.153], [2.535, 3.349, 7.493], [4.111, 5.93, 6.19], [7.98, 3.777, 10.673], [6.579, 3.515, 7.97], [0.983, 8.726, 12.962], [0.587, 1.304, 10.123], [2.895, 3.229, 12.02], [1.491, 8.764, 14.478], [8.414, 8.57, 10.155], [4.159, 5.885, 7.814], [8.142, 3.76, 7.692], [2.794, 3.078, 9.062], [3.874, 3.172, 13.279], [1.5, 3.74, 11.371], [9.874, 4.308, 13.239], [8.94, 2.442, 7.092], [2.239, 0.499, 6.377], [9.228, 8.556, 7.034], [8.087, 7.658, 6.265], [5.133, 6.892, 8.657], [8.111, 5.044, 6.667], [3.501, 2.99, 6.229], [4.367, 2.756, 9.262], [4.866, 2.257, 6.719], [0.358, 2.606, 11.094], [2.849, 6.98, 5.871], [6.707, 4.764, 10.722], [3.508, 9.333, 8.552], [3.264, 0.193, 7.658], [6.653, 6.576, 8.209], [2.259, 8.384, 8.089], [7.443, 7.382, 10.617], [0.819, 4.718, 12.472], [-0.158, 9.951, 18.072], [4.201, 10.188, 11.515], [0.204, 7.961, 6.577], [2.076, 4.262, 9.935], [7.581, 2.199, 10.795], [3.016, 9.302, 14.603], [4.538, 8.918, 12.448], [0.544, 9.563, 15.527], [8.663, 4.085, 9.203], [6.818, 0.838, 10.349], [3.544, 9.707, 10.116], [8.83, 4.12, 12.011], [6.349, 6.301, 11.096], [2.002, 1.699, 9.45], [9.988, 2.946, 14.18], [9.102, 10.183, 6.782], [2.8, 1.732, 5.446], [9.939, 0.973, 9.011], [10.093, 8.201, 22.922], [4.702, 0.281, 19.72], [5.646, 3.212, 16.97], [6.592, 2.953, 22.924], [5.14, 8.124, 19.674], [1.346, 4.246, 23.296], [3.093, 1.478, 21.534], [3.223, 6.625, 18.313], [10.091, 9.452, 21.338], [3.093, 2.952, 22.922], [0.934, 3.416, 16.556], [9.988, 8.493, 19.371], [2.716, 9.529, 17.64], [6.873, 1.646, 16.567], [8.343, 1.807, 23.348], [3.093, 6.728, 21.536], [6.594, 6.728, 21.536], [8.341, 9.496, 23.296], [8.343, 5.615, 21.823], [1.317, 8.092, 19.87], [10.094, 6.73, 21.532], [1.342, 1.805, 23.346], [9.487, 1.313, 18.402], [8.353, 7.533, 15.691], [6.459, 4.232, 14.547], [9.972, 5.006, 18.922], [3.093, 8.202, 22.923], [4.842, 1.806, 23.348], [1.267, 5.298, 19.742], [3.847, 6.972, 14.038], [10.092, 1.479, 21.535], [1.674, 0.863, 19.623], [5.755, 6.262, 15.642], [4.843, 7.056, 23.348], [6.198, 3.619, 19.122], [6.592, 9.451, 21.339], [10.092, 4.203, 21.342], [2.479, 3.787, 17.616], [6.448, 9.657, 19.118], [10.076, 0.991, 14.651], [6.594, 8.2, 22.923], [-0.084, 3.046, 18.513], [4.32, 2.891, 19.336], [4.839, 4.246, 23.296], [8.339, 4.248, 23.298], [5.663, 8.797, 14.858], [6.593, 1.478, 21.536], [7.664, 2.42, 18.43], [8.345, 7.055, 23.348], [4.843, 0.365, 21.823], [7.999, 8.114, 19.656], [6.161, 0.135, 17.403], [3.092, 4.202, 21.338], [3.101, 4.848, 19.105], [3.12, 8.407, 19.19], [1.342, 0.366, 21.821], [5.093, 5.356, 19.717], [4.842, 5.616, 21.824], [4.842, 9.496, 23.296], [8.341, 0.367, 21.823], [6.592, 4.201, 21.34], [1.516, 4.699, 15.221], [6.611, 6.757, 19.132], [1.341, 9.496, 23.294], [1.326, 0.889, 13.78], [8.206, 5.382, 19.768], [3.093, 9.45, 21.339], [10.093, 2.952, 22.924], [9.952, 6.508, 15.839], [1.342, 5.616, 21.824], [1.342, 7.055, 23.348], [8.856, 1.179, 16.436], [6.309, 2.961, 13.981], [5.427, 2.918, 12.918], [6.85, 1.88, 14.556], [6.111, 6.393, 12.658], [3.321, 1.427, 19.605], [3.329, 2.006, 14.259], [3.844, 4.642, 14.004], [6.814, 5.183, 17.818], [1.279, 10.248, 17.058], [2.508, 5.864, 14.487], [6.643, 7.814, 15.912], [5.313, 5.743, 13.991], [6.515, 8.091, 17.627], [9.854, 4.735, 16.849], [0.91, 1.397, 16.489], [6.23, 4.714, 16.267], [2.607, 1.086, 13.486], [1.356, 7.199, 14.989], [8.304, 0.21, 19.655], [10.057, 6.904, 18.053]]}, "run_times": ["melt and quench of 2 cells with the learned potential PET-MAD, 64 runs (164 atoms): 2,180 to 7,327 s each on 4 vCPUs (AMD EPYC, Intel Xeon).", "r²SCAN relaxation, 128 runs (164 atoms): 112 to 1,046 s each on 16 vCPUs (AMD EPYC, Intel Xeon).", "HSE06 single point, 4 runs (164 atoms): 366 to 703 s each on 16 vCPUs (AMD EPYC)."]}